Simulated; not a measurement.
{"formula": "K3SrCe2S6", "space_group": "C2/m", "property": "orbital make-up of the electronic states", "method": {"name": "r²SCAN+rVV10, with Löwdin's projections of the states", "program": "our DFT code", "known_error": "In our tests on 61 crystals, our DFT code and VASP agreed within 0.05 eV on a centre and 1 point on a share nine times in ten, but another choice of orbitals often changes a share by 10 to 60% of itself, and typically moves a centre by 0.1 eV, or by 0.3 for an early metal's d and 0.7 for a metal's p."}, "notes": ["Our DFT code projects the states on free atoms' orbitals, made orthogonal by Löwdin's method, and our own script averages over energy, so counts and shares are approximate.", "A shell's centre is the mean energy of the middle 80% of its filled states, over all its element's atoms, and its marks are the means around their 10% and 90% points. Its count includes its share of the bonds, so a formally empty shell has one too.", "Energies are from the Fermi level, and states are counted down to −12 eV, or −17 for K 3p, Ce 5d and S 3p. A shell may have gaps between its marks, so its centre is a mean and needn't be a level. Weight in a distant band can pull a mark far out, and the centre too.", "Densities of states are of both spins, and are converged to about 5%, except beside narrow peaks and in dips. Those at the Fermi level are averaged over about 0.1 eV, so beside a steep edge they take in its tail.", "The empty d shell of K isn't projected on, though those of Ca, Sr and Ba are. So the other atoms' figures take in part of that weight, and can read up to about a fifth higher than they would beside one of those three.", "Most metals' empty p shells aren't projected on, so their neighbours' counts and shares take in part of that weight.", "The empty d shell of Sr is projected on for the shares, and not for the counts.", "The d shells of Sr and Ce are wide enough to take in part of the neighbours' states, so their weight in the filled states and at the Fermi level can be too high.", "These states are calculated without spin–orbit coupling, which would split Ce 4f.", "The remaining notes are on the crystal's structure and ground state.", "r²SCAN leaves the 4f electron of trivalent Ce at the Fermi level, which can make an insulator a metal. A partly filled 4f shell has several states in r²SCAN, and a calculation can end in one that is up to 0.1 eV per atom above the lowest.", "r²SCAN+rVV10 can give a metal moments that are too large, or that the real one lacks, and can choose the wrong order."], "caution": "The crystal's structure or ground state is in some doubt; see the notes after the results.", "values": {"filled_shells": {"K 3p": {"electrons_per_atom": 6.0, "centre_eV": -13.71, "lower_mark_eV": -13.8, "upper_mark_eV": -13.5}, "Ce 5d": {"electrons_per_atom": 2.0, "centre_eV": null, "lower_mark_eV": null, "upper_mark_eV": -2.1}, "Ce 4f": {"electrons_per_atom": 1.1, "centre_eV": -0.88, "lower_mark_eV": -2.2, "upper_mark_eV": 0.0}, "S 3p": {"electrons_per_atom": 4.9, "centre_eV": -2.27, "lower_mark_eV": -3.1, "upper_mark_eV": -1.6}}, "states_at_the_fermi_level_per_eV_per_atom": 0.9, "mean_states_per_eV_per_atom_in_ranges_from_the_fermi_level": {"−1.5 to 0 eV": 0.17, "−0.3 to 0 eV": 0.29, "0 to 0.3 eV": 0.27, "0 to 1.5 eV": 1.36}, "shares_at_the_fermi_level_percent": {"Ce 4f": 99}, "states_at_the_fermi_level_per_eV_per_atom_of_its_element": {"Sr 4d": 0.011, "Ce 5d": 0.004, "Ce 4f": 5.35, "S 3p": 0.004}}, "structure": {"cell": {"a": 7.283, "b": 12.611, "c": 7.639, "beta": 108.6}, "sites": [["K", "2a", 0, 0, 0], ["K", "4g", 0, 0.3378, 0], ["Sr", "2d", 0, 0.5, 0.5], ["Ce", "4h", 0, 0.1673, 0.5], ["S", "4i", 0.2178, 0, 0.7084], ["S", "8j", 0.2458, 0.3238, 0.709]], "relaxed_in": "r²SCAN+rVV10", "starting_structure": "a calculated one from the Alexandria database"}, "ground_state": {"method": "r²SCAN+rVV10", "program": "our DFT code", "energy_above_hull_meV_per_atom": 0, "magnetic_order": "antiferromagnetic", "kind_of_order_is_decided_in_this_method": false}, "notes_on_the_results": {"notes": ["Part of Ce 5d lies far down, among the s bands, which pull its lower mark down to −11.9 eV, and can pull its centre too, which comes out at −3.80 eV, so neither is given as a value.", "Within 1.5 eV of the Fermi level the density of states, per eV and atom and averaged over about 0.1 eV, is highest (4.67) at +1.20 eV. It stays above half of that from +1.07 to +1.38 eV. Unaveraged, it is under 0.002, as in a gap or a very light band, from about −1.38 to −0.08 eV.", "The remaining notes are on the crystal's structure and ground state.", "The magnetic order is undecided, since the states that were compared may fill their orbitals differently.", "The ground state's Fermi level lies less than 0.1 eV above a gap of about 1.3 eV, with 2 electrons between them for every 24 atoms, and less than 0.1 eV below a gap of about 0.6 eV, with 2 holes between them for every 24 atoms."]}, "run_times": {"this_property": ["Our DFT code, r²SCAN+rVV10 single point with density of states, 2 runs (24 atoms, 100 k-points, 480-point k-mesh for the density of states, spin-polarised): 2.8 to 8.1 min each on 16 vCPUs.", "Of these, the runs added for the analysis of the shells (methods run: r²SCAN+rVV10) used 44 vCPU-minutes.", "Of these, the runs added for the analysis of the Fermi level (methods run: r²SCAN+rVV10) used 2.2 vCPU-hours.", "A calculation may also rest on runs that weren't added for it."]}}